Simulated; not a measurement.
{"formula": "K3ScNb2O8", "space_group": "P-3m1", "property": "effective masses", "method": {"name": "r²SCAN without spin–orbit coupling or phonons, as the bare bands' conductivity masses, averaged over each edge's carriers at 300 K", "program": "The DFT code and BoltzTraP2 26.3.1", "known_error": "We have no test on bands as narrow as its holes', whose masses depend strongly on the functional, and whose real carriers often hop as small polarons, while in our tests the electrons' masses of 12 semiconductors were 8% off HSE06's."}, "notes": ["A carrier's mass is the harmonic mean over directions.", "The distance to the next band is the least at one k-point, among the states within 0.1 eV of the edge.", "The remaining notes are on the crystal's structure and ground state.", "In a wide-gap oxide of Ti, V, Nb, Ta, Mo or W, the gap in r²SCAN is typically 0 to 15% below the measured edge of absorption, by our tests."], "values": {"electron_mass_mₑ": 1.2, "electron_masses_by_direction_mₑ": {"in the ab plane": 0.99, "along c": 2.4}, "electron_density_of_states_mass_mₑ": 2.0, "effective_density_of_conduction_states_at_300_K_per_cm3": 6.9e+19, "conduction_bottom_at": "Γ", "distance_to_the_next_conduction_band_eV": 0.0, "hole_mass_mₑ": 3.3, "hole_masses_by_direction_mₑ": {"in the ab plane": 3.0, "along c": 3.9}, "hole_density_of_states_mass_mₑ": 8.0, "effective_density_of_valence_states_at_300_K_per_cm3": 5.6e+20, "valence_top_at": "M", "distance_to_the_next_valence_band_eV": 0.01}, "structure": {"cell": {"a": 5.929, "c": 7.502}, "sites": [["K", "1a", 0, 0, 0], ["K", "2d", "1/3", "2/3", 0.3352], ["Sc", "1b", 0, 0, 0.5], ["Nb", "2d", "1/3", "2/3", 0.7641], ["O", "2d", "1/3", "2/3", 1.0029], ["O", "6i", 0.1649, 0.8351, 0.6694]], "relaxed_in": "r²SCAN", "starting_structure": "a calculated one from the Alexandria database"}, "ground_state": {"method": "r²SCAN", "program": "dft", "energy_above_hull_meV_per_atom": 40, "magnetic_order": "none"}, "notes_on_the_results": {"notes": ["Two bands meet at the conduction bottom, to within 5 meV."]}, "run_times": {"this_property": ["r²SCAN single point with band energies, 2 runs (14 atoms, 48 k-points): 11 s (bands at 1 k-point) and 16 s (bands at 38 k-points) on 4 vCPUs (Intel Xeon).", "r²SCAN single point with band energies, 4 runs (14 atoms, 48 k-points): from 8 s to 23 s (both of those: bands at 320 k-points) on 16 vCPUs, summing to 61 s.", "BoltzTraP2, band interpolation and Boltzmann transport (14 atoms, 8 bands, 485 irreducible k-points): 5 s on 4 vCPUs (AMD EPYC).", "Together these used 18 vCPU-minutes."]}}